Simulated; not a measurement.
{"formula": "La2IrGe3", "space_group": "Fmmm", "property": "plasma frequency and Fermi velocity", "method": {"name": "r²SCAN", "program": "The DFT code and BoltzTraP2 26.3.1", "known_error": "In our tests on 28 metals, its plasma frequencies missed the measured ones by 13% in the median and were mostly too high, most of all in the magnets Fe and FeSn, at 1.7 and 2.6 times the measured."}, "notes": ["BoltzTraP2 interpolated the bands from 2293 irreducible k-points. The sums over the Fermi surface are at 300 K, without spin–orbit coupling. The plasma frequency is Drude's, unscreened. All electrons are taken to have one mean free path λ, which isn't calculated. Correlations that make electrons heavier are left out."], "structure": {"cell": {"a": 8.581, "b": 8.729, "c": 14.757}, "sites": [["La", "8f", 0.25, 0.25, 0.25], ["La", "8h", 0, 0.2442, 0], ["Ir", "8i", 0, 0, 0.1648], ["Ge", "8i", 0, 0, 0.3301], ["Ge", "16n", 0.2487, 0, 0.0849]], "relaxed_in": "r²SCAN", "starting_structure": "a calculated one from the Alexandria database"}, "values": {"plasma_frequency_eV": 1.79, "rms_fermi_velocity_1e5_m_per_s": 2.96, "resistivity_times_mean_free_path_1e-16_ohm_m2": 51.8, "lowest_plasma_frequency_eV": 1.74, "highest_plasma_frequency_eV": 1.88, "resistivity_times_mean_free_path_along_best_axis_1e-16_ohm_m2": 48.4, "resistivity_times_mean_free_path_along_worst_axis_1e-16_ohm_m2": 58.3}, "ground_state": {"method": "r²SCAN", "program": "dft", "energy_above_hull_meV_per_atom": 0, "magnetic_order": "none"}, "notes_on_the_results": {"notes": ["The plasma frequency is 1.88 eV along c, 1.75 along a and 1.74 along b, with a root mean square of 1.79. On their own k-mesh, these sums have 0.32 states per eV and atom at the Fermi level.", "The resistivity times λ is 48.4 × 10⁻¹⁶ Ω m² along a, 49.8 along c and 58.3 along b, with a harmonic mean of 51.8."]}, "run_times": {"this_property": ["r²SCAN single point with band energies, 10 runs (12 atoms, 192 k-points): from 11 s (bands at 54 k-points) to 67 s (bands at 1,146 k-points) on 16 vCPUs (AMD EPYC), summing to 6.9 min.", "BoltzTraP2, band interpolation and Boltzmann transport, 5 runs (12 atoms, 6 bands): from 3 s (54 irreducible k-points) to 32 s (2,293 irreducible k-points) on 4 vCPUs (AMD EPYC), summing to 48 s.", "Together these used 1.9 vCPU-hours."]}}